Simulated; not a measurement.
{"formula": "CsRhH4", "space_group": "C2/c", "property": "relaxed structure and formation energy", "method": {"name": "r²SCAN", "program": "dft", "known_error": "On compounds other than oxides and halides in our tests, it missed measured formation enthalpies by 0.06 eV per atom and volumes by 1.6% on average. Its competing phases and elements may have used any of our builds. Put on one zero, their energies agreed within 0.13 meV per atom in nine of ten, but about one magnetic run in fifty ended in another state."}, "notes": ["The hull is built from a list of measured and predicted phases of these elements, in the same method. Most of those were relaxed by a learned potential and then loosely by DFT, which in a few left the potential's cell as it was.", "In our tests the cohesive energies of 22 transition metals missed by 0.4 eV per atom on average, and a compound carries its elements' errors in proportion.", "The formation energy leaves out zero-point energy, which matters with so much hydrogen.", "A label such as H1 counts that element's sites, in the structure's order.", "The formation energy is relative to bcc Cs, fcc Rh and H₂ molecules.", "Our list of phases has no other structure of this formula, so none was compared.", "The gap in r²SCAN is typically 20 to 30% too narrow, by our tests."], "structure": {"cell": {"a": 6.398, "b": 12.869, "c": 4.91, "beta": 94.78}, "sites": [["Cs", "4e", 0, 0.1445, 0.25], ["Rh", "4e", 0, 0.4534, 0.25], ["H", "8f", 0.1117, 0.3631, 0.4163], ["H", "8f", 0.1549, 0.4518, 0.9861]], "relaxed_in": "r²SCAN", "before_relaxation": {"source": "a calculated one from the Alexandria database", "space_group": "C2/c", "cell": {"a": 6.384, "b": 13.035, "c": 5, "beta": 94.82}, "sites": [["Cs", "4e", 0, 0.1449, 0.25], ["Rh", "4e", 0, 0.4548, 0.25], ["H", "8f", 0.1094, 0.3637, 0.416], ["H", "8f", 0.157, 0.4532, 0.9881]]}}, "values": {"formation_energy_eV_per_atom": -0.232, "energy_above_hull_meV_per_atom": 47, "cohesive_energy_eV_per_atom": 2.81, "band_gap_eV": 1.3, "gap_is_direct": true, "least_direct_gap_eV": 1.3, "density_g_per_cm3": 3.95, "volume_Å3_per_atom": 16.79, "magnetic_order": "none", "dimensions_of_bonding": 3, "is_polar": false, "nearest_neighbours_Å": {"Rh–H": 1.56, "Cs–H": 2.86}, "neighbours": {"Cs": "8 H (4 at 2.86, 2 at 3.00 and 2 at 3.50 Å)", "Rh": "6 H (2 at 1.56, 2 at 1.70 and 2 at 1.90 Å) [RhH₆ octahedron, uneven bonds, angles 81 to 100°]", "H1": "1 Rh at 1.56 Å and 2 Cs at 2.86 and 3.00 Å", "H2": "2 Rh at 1.70 and 1.90 Å (99° apart) and 2 Cs at 2.86 and 3.50 Å"}, "shortest_distances_of_other_pairs_Å": {"Rh–Rh": 2.73, "Cs–Rh": 3.98}, "lowest_mixture_of_other_formulas": [{"formula": "Cs3Rh2H9", "space_group": "P6_3/mmc", "share_of_atoms": 0.778, "formation_energy_eV_per_atom": -0.351, "structure_is_from": "Alexandria"}, {"formula": "Rh3H8", "space_group": "I4/mmm", "share_of_atoms": 0.204, "formation_energy_eV_per_atom": -0.03, "structure_is_from": "our own calculations"}, {"formula": "H2", "share_of_atoms": 0.018}], "energy_above_that_mixture_meV_per_atom": 47}, "notes_on_the_results": {"notes": ["DFT reaches this structure both by itself and after a learned potential has taken the relaxation's first steps. No distortion of lower symmetry was looked for, except any that an order of spins or orbitals brings, so the crystal may be unstable against one.", "Through its 6 H, Rh shares edges with 2 Rh. That count leaves out Cs.", "The relaxed crystal is itself among the listed phases, one from Alexandria.", "No moments survive from a start with parallel spins.", "The band gap is direct, at a point near k = (0.32, 0.99, 0.39). Here k is in the reciprocal axes of the conventional cell."]}, "run_times": {"relaxation_and_ground_state": ["The learned potential PET-MAD, first guess at the structure, which DFT may not use (12 atoms): 10 s on 4 vCPUs (AMD EPYC).", "r²SCAN single point, 3 runs (12 atoms): from 12 s (45 k-points, spin-polarised) to 16 s (192 k-points) on 4 vCPUs (Intel Xeon), summing to 43 s.", "r²SCAN relaxation, 2 runs (12 atoms): 10 s (36 k-points, 5 steps) and 18 s (48 k-points, 9 steps) on 4 vCPUs (Intel Xeon).", "r²SCAN single point with band energies (12 atoms, 45 k-points, bands at 117 k-points): 7 s on 16 vCPUs (Intel Xeon).", "r²SCAN single point with band energies, 2 runs (12 atoms, 45 k-points): 8 s (bands at 50 k-points) and 13 s (bands at 60 k-points) on 4 vCPUs.", "Together these used 8.7 vCPU-minutes."]}}